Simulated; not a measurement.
{"formula": "Ni3CuBe2", "space_group": "P4/mmm", "property": "Bader charges", "method": {"name": "r²SCAN, with Bader's analysis of the density", "program": "our DFT code", "known_error": "In our tests on over 100 crystals, our DFT code's and VASP's mean charges of an element differed by 0.01 e in the median, and by about 0.3 e at most, in perchlorates, where our DFT code's match a calculation with all the electrons."}, "notes": ["Sites are numbered by element in the order of the structure's list, and are given only where an element's atoms differ by 0.05 e or more.", "A Bader charge is not an oxidation state: in a salt it's usually smaller, and in an alloy it also counts how the atoms share the space.", "Our own script averages the atoms' charges, and gives any maximum of the density on a bond between two like atoms of a non-metal or metalloid to those atoms.", "Electrons between the atoms, as in an electride, count as an atom's unless the density has a maximum there."], "values": {"mean_charges_e": {"Ni": -1.05, "Cu": 0.03, "Be": 1.56}, "charges_of_unlike_sites_e": {"Ni1": -1.42, "Ni2": -0.86}, "mean_basin_volumes_Å3": {"Ni": 13.9, "Cu": 10.9, "Be": 2.0}}, "structure": {"cell": {"a": 2.567, "c": 8.555}, "sites": [["Ni", "1a", 0, 0, 0], ["Ni", "2g", 0, 0, 0.3026], ["Cu", "1d", 0.5, 0.5, 0.5], ["Be", "2h", 0.5, 0.5, 0.1548]], "relaxed_in": "r²SCAN", "starting_structure": "a calculated one from the Alexandria database"}, "ground_state": {"method": "r²SCAN", "program": "our DFT code", "energy_above_hull_meV_per_atom": 10, "magnetic_order": "none"}, "repeats": [{"of": "Bader's analysis", "report": ["The program critic2 divided VASP's r²SCAN density of our DFT code's structure among the atoms by Bader's method.", "Bader charges, in e, as each element's mean: Ni −1.03, Cu +0.02 and Be +1.54.", "Where an element's atoms differ, their charges by site are: Ni1 −1.41 and Ni2 −0.84."]}], "run_times": {"this_property": ["Our DFT code, r²SCAN single point with Bader charges (6 atoms, 1,536 k-points): 19 s on 4 vCPUs (Intel Xeon)."]}}